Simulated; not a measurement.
{"formula": "Mg3B7O13Cl", "space_group": "F-43c", "property": "phonon spectrum", "method": {"name": "harmonic phonons by finite displacements in r²SCAN", "program": "Our DFT code for the forces and phonopy 4.13 for the interpolation, with our own scripts for the force constants and sums", "known_error": "In our tests of r²SCAN, 11 of 136 crystals with a measured structure had an imaginary mode, and in 7 crystals whose lowest mode was at 20i to 73i cm⁻¹, VASP's lay within 9 cm⁻¹ of it."}, "notes": ["The force constants are from frozen waves at 3 distinct wavevectors, on a superlattice that is at least 17 Å across.", "The LO–TO splitting is from Born charges and ε∞ found by perturbation theory in our DFT code with r²SCAN.", "The optical frequencies at Γ are without the shift of the longitudinal modes.", "The zone's boundary is listed only where a wave doubles the cell.", "The dispersion's lines are in the reciprocal axes of the conventional cell, and run from Γ up to the wave that doubles the primitive cell. A point with * is interpolated, which is least sure for the lowest branches, and can make a real mode imaginary. At ζ = 0 the longitudinal modes have their shift for that direction. Only the lowest and the highest modes are listed, and … stands for the rest.", "A negative frequency is an imaginary one.", "The remaining notes are on the crystal's structure and ground state.", "A real form can lie above another if it is made at high pressure or temperature. DFT can also misrank two forms, as r²SCAN puts rutile above anatase, and hcp Co above bcc.", "The gap in r²SCAN is typically 20 to 30% too narrow, by our tests."], "caution": "Some of these results are doubtful; see the notes after them.", "structure": {"cell": {"a": 12.051}, "sites": [["Mg", "24c", 0, 0.25, 0.25], ["B", "24d", 0.25, 0, 0], ["B", "32e", 0.0804, 0.0804, 0.0804], ["O", "8a", 0, 0, 0], ["O", "96h", 0.0199, 0.098, 0.1808], ["Cl", "8b", 0.25, 0.25, 0.25]], "relaxed_in": "r²SCAN", "starting_structure": "a measured one from the Crystallography Open Database"}, "values": {"has_imaginary_modes": true, "most_imaginary_frequency_cm-1": -111, "most_imaginary_at": "Γ", "highest_frequency_cm-1": 1300, "optical_frequencies_at_gamma_cm-1": [-111, -111, -111, 50, 50, 104, 104, 104, 162, 162, 162, 195, 195, 195, 221, 221, 221, 237, 237, 240, 240, 240, 241, 271, 271, 271, 319, 319, 319, 323, 323, 323, 340, 340, 340, 348, 348, 348, 368, 378, 378, 378, 387, 387, 387, 399, 422, 422, 422, 425, 425, 472, 472, 472, 472, 472, 497, 497, 497, 511, 511, 511, 514, 514, 514, 571, 571, 571, 588, 588, 588, 619, 619, 619, 623, 623, 623, 630, 630, 630, 637, 684, 684, 684, 689, 689, 689, 741, 759, 759, 813, 813, 813, 817, 817, 817, 873, 873, 897, 899, 899, 899, 952, 967, 967, 967, 967, 967, 967, 971, 971, 971, 972, 972, 972, 983, 983, 1068, 1068, 1068, 1072, 1086, 1086, 1086, 1114, 1114, 1114, 1168, 1168, 1171, 1171, 1171, 1200, 1202, 1202, 1202, 1248, 1248, 1275, 1275, 1275], "highest_longitudinal_frequency_at_gamma_cm-1": 1277, "frequencies_at_zone_boundary_cm-1": {"X": [-111, -111, -104, 36, 105, 105, 113, 131, 137, 137, 146, 146, 152, 183, 183, 184, 194, 196, 196, 218, 247, 247, 252, 269, 269, 269, 280, 286, 292, 292, 298, 315, 321, 323, 323, 325, 334, 334, 339, 340, 345, 345, 354, 378, 380, 380, 388, 395, 395, 412, 419, 426, 426, 436, 441, 465, 465, 478, 488, 488, 493, 505, 507, 507, 517, 536, 537, 537, 555, 556, 558, 558, 572, 578, 578, 584, 620, 620, 632, 632, 644, 651, 651, 651, 656, 672, 672, 732, 732, 744, 770, 770, 777, 787, 791, 791, 829, 829, 855, 865, 877, 878, 878, 881, 889, 948, 954, 954, 967, 970, 970, 972, 972, 973, 973, 976, 976, 976, 976, 1015, 1056, 1068, 1068, 1094, 1094, 1113, 1135, 1141, 1141, 1146, 1151, 1151, 1172, 1177, 1181, 1209, 1209, 1212, 1225, 1239, 1247, 1265, 1265, 1300], "L": [-81, -81, -81, -81, 80, 80, 118, 118, 118, 118, 167, 167, 167, 167, 176, 176, 221, 221, 231, 231, 231, 231, 246, 246, 261, 261, 261, 261, 278, 278, 316, 316, 316, 316, 318, 318, 341, 341, 341, 341, 342, 342, 379, 379, 379, 379, 385, 385, 423, 423, 423, 423, 430, 430, 468, 468, 478, 478, 478, 478, 502, 502, 502, 502, 529, 529, 534, 534, 534, 534, 584, 584, 584, 584, 584, 584, 623, 623, 629, 629, 629, 629, 649, 649, 676, 676, 709, 709, 709, 709, 780, 780, 786, 786, 786, 786, 843, 843, 843, 843, 856, 856, 920, 920, 925, 925, 925, 925, 970, 970, 970, 970, 971, 971, 978, 978, 978, 978, 1013, 1013, 1073, 1073, 1076, 1076, 1076, 1076, 1147, 1147, 1147, 1147, 1148, 1148, 1175, 1175, 1194, 1194, 1194, 1194, 1258, 1258, 1258, 1258, 1273, 1273]}, "dispersion_cm-1": {"(ζ, 0, 0)": {"ζ = 0": [-111, -111, -87, 0, 0, 0, 50, 50, 104, 104, 104, 162, 162, 162, 195, 195, 196, 221, 221, 221, 237, 237, 240, 240, 240, 241, 271, 271, 307, "…", 1200, 1202, 1202, 1248, 1248, 1275, 1275, 1275, 1277], "ζ = 1/2*": [-111, -111, -71, 38, 49, 80, 80, 105, 105, 121, 130, 158, 158, 184, 193, 193, 194, 214, 217, 225, 225, "…", 1224, 1243, 1267, 1270, 1270, 1294], "ζ = 1": [-110, -110, -104, 36, 105, 105, 113, 131, 137, 137, 146, 146, 152, 183, 183, 184, 194, 196, 196, 218, 247, 247, "…", 1225, 1239, 1247, 1265, 1265, 1300]}, "(ζ, ζ, 0)": {"ζ = 0": [-111, -111, -87, 0, 0, 0, 50, 50, 104, 104, 104, 162, 162, 162, 195, 195, 196, 221, 221, 221, 237, 237, 240, 240, 240, 241, 271, 271, 307, "…", 1200, 1202, 1202, 1248, 1248, 1275, 1275, 1275, 1277], "ζ = 1/2*": [-108, -82, -82, -55, 64, 103, 106, 112, 113, 133, 153, 158, 167, 175, 184, "…", 1256, 1256, 1259, 1279, 1281], "ζ = 1": [-110, -110, -104, 36, 105, 105, 113, 131, 137, 137, 146, 146, 152, 183, 183, 184, 194, 196, 196, 218, 247, 247, "…", 1225, 1239, 1247, 1265, 1265, 1300]}, "(ζ, ζ, ζ)": {"ζ = 0": [-111, -111, -87, 0, 0, 0, 50, 50, 104, 104, 104, 162, 162, 162, 195, 195, 196, 221, 221, 221, 237, 237, 240, 240, 240, 241, 271, 271, 307, "…", 1200, 1202, 1202, 1248, 1248, 1275, 1275, 1275, 1277], "ζ = 1/4*": [-104, -104, -54, -35, -35, 72, 72, 102, 115, 117, 117, 161, 161, 171, 188, 188, 210, 215, 225, 225, 231, 231, 232, "…", 1200, 1200, 1249, 1249, 1270, 1270, 1274, 1276], "ζ = 1/2": [-81, -81, -81, -81, 80, 80, 118, 118, 118, 118, 167, 167, 167, 167, 176, 176, 221, 221, 231, 231, 231, 231, 246, 246, 261, 261, 261, 261, 278, 278, 316, 316, 316, 316, 318, 318, 341, 341, 341, 341, 342, 342, 379, 379, 379, 379, "…", 1148, 1148, 1175, 1175, 1194, 1194, 1194, 1194, 1258, 1258, 1258, 1258, 1273, 1273]}}, "density_of_states": {"bin_width_cm-1": 100, "percent_of_modes": [1, 8, 9, 13, 9, 10, 8, 6, 5, 11, 5, 7, 5, 0], "percent_imaginary": 2.7}, "mean_frequency_cm-1": null, "zero_point_energy_meV_per_atom": null, "vibrational_entropy_J_per_K_mol_atoms": null, "isochoric_heat_capacity_J_per_K_mol_atoms": null}, "ground_state": {"method": "r²SCAN", "program": "our DFT code", "energy_above_hull_meV_per_atom": 8, "magnetic_order": "none"}, "notes_on_the_results": {"notes": ["There are imaginary modes at 3 of the 3 wavevectors that were calculated. The lowest calculated mode is 111i cm⁻¹ at Γ. It has 65% of its kinetic energy on Mg and 33% on Cl. So the crystal would distort at 0 K, unless zero-point motion prevents it. Heat can make such a structure stable, which harmonic phonons can't show.", "The sums over the modes don't count as values, since they need every mode to be real. With every imaginary mode, which is 2.7% of all, taken as a real one of the same size, the sums over the zone give a mean frequency of 626 cm⁻¹, a zero-point energy of 116.4 meV per atom, and at 298 K an entropy of 11.0 and a heat capacity of 13.3 J/(K·mol of atoms).", "The remaining notes are on the crystal's structure and ground state.", "The crystal lies 8 meV per atom above another structure of this formula, one from the Materials Project in space group Pca2_1."]}, "run_times": {"this_property": ["Our DFT code, r²SCAN single point (48 atoms, 32 k-points): 24 s on 4 vCPUs (AMD EPYC).", "Our DFT code, r²SCAN single point, 58 runs: from 14 s (48 atoms, 32 k-points) to 63 s (96 atoms, 16 k-points) on 16 vCPUs (AMD EPYC), summing to 27 min.", "Our DFT code, r²SCAN DFPT permittivity and Born charges with their ground state (48 atoms, 3×3×3 k-mesh, further k-points of its own for the field's response): 17 s on 16 vCPUs (AMD EPYC).", "phonopy, phonon spectrum and thermal properties from given force constants (48 atoms): 9 s on 4 vCPUs (AMD EPYC).", "phonopy, phonon density of states from given force constants (48 atoms): 4 s on 4 vCPUs (AMD EPYC).", "phonopy, phonon dispersion from given force constants (48 atoms): 2 s on 4 vCPUs (AMD EPYC).", "Together these used 7.2 vCPU-hours."]}}